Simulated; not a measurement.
{"material": "amorphous Si₀.₇Nb₀.₃O₂.₁₅ on 4H-SiC", "family": "amorphous insulators on GaN and silicon carbide", "design": {"channel": "4H-SiC", "host": "Si", "guest": "Nb", "share": 0.3, "nitrogen": 0}, "what": "one periodic stack of amorphous Si₀.₇Nb₀.₃O₂.₁₅ and 4H-SiC(0001), with two interfaces", "formula": "Nb10C120H24O83Si143", "method": "Quenched from the melt with the learned potential PET-MAD, and partly relaxed in r²SCAN with the channel's inner planes held. The barriers use this stack's line-up, HSE06 edges for the channel, and dielectric-dependent PBE0 edges for the vibrating glass. The channel is two mirrored halves, whose backs are capped with hydrogen and face each other across a gap.", "check_against_measurements": {"summary": "Barriers for holes were compared with 18 photoemission values from three groups, mostly of simple oxides on GaN. A change of insulator within one group's values was 0.63 eV off, against 1.03 eV for predicting no change, but among the metal oxides alone it was hardly better than predicting no change. Barriers for electrons failed the same check (1.6 eV off, no better than no change), and oxynitrides, the interface's own dipole and the other properties are unchecked.", "properties": {"barrier for holes": {"bar": "missed, with an error in a change of 0.63 eV, where 0.5 was allowed and predicting no change gives 1.03", "least_change_taken_as_resolved": "0.65 eV"}}, "failed": {"barrier for electrons": "an error in a change of 1.63 eV, against a bar of 0.50 and 1.60 for predicting no change"}}, "known_limit": "Against 12 measured cases on GaN and SiC, ten of this method's conduction edges were within about 0.8 eV, as often high as low. MgO's was about 3 eV too low, and that of an oxide of Al and Ti 1.5 eV too high. So a change in the barrier for electrons between insulators was no better than predicting none.", "caveats": ["By our own rule, a cell is partly crystallised if its cations' strongest Bragg peak is over half a perfect crystal's. Glassy ones have 0.15 to 0.4 of it, and some lie between.", "The hybrid's gaps of these glasses can miss those of real films by about 2 eV either way. Silica's is 9.9 eV against a measured 8.9 (Afanas'ev and Stesmans, 2000), and MgO's barriers on GaN are 2.3 eV for holes and 0.1 for electrons, against a measured 1.2 and 2.8 (Supardan and colleagues, 2019)."], "against_photoemission": "This very pair wasn't compared. In the check's SiO₂ on 4H-SiC, the insulator's conduction edge over the channel's valence edge is 0.13 eV above one group's measured value, and the barrier for holes is 0.88 eV above one group's measured value. This design may miss by another amount.", "quench_ps": 13.8, "partly_crystallised": false, "strongest_bragg_peak_of_the_cations": 0.262, "barriers_ev": {"electrons": 1.064, "holes": 3.358}, "r2scan_gap_at_one_k_point_ev": 2.079, "largest_force_left_ev_angstrom": 0.1, "structure_from_learned_potential": {"lattice_angstrom": [[9.228, 5.328, 0.0], [-9.228, 5.328, 0.0], [0.0, 0.0, 47.441]], "sites_fractional": [["Si", 0.995, 0.4978, 0.5769], ["Si", 0.1779, 0.8403, 0.5773], ["Si", 0.0038, 0.0068, 0.5793], ["Si", 0.1616, 0.3334, 0.5776], ["Si", 0.3296, 0.6656, 0.5778], ["Si", 0.3363, 0.1696, 0.5777], ["Si", 0.4936, 0.4948, 0.5792], ["Si", 0.6702, 0.8327, 0.5769], ["Si", 0.514, 0.0006, 0.5783], ["Si", 0.6666, 0.3305, 0.5805], ["Si", 0.8447, 0.6706, 0.5782], ["Si", 0.8386, 0.1695, 0.5749], ["C", 0.1641, 0.6667, 0.5642], ["C", 0.3444, 0.0056, 0.5651], ["C", 0.169, 0.1696, 0.5645], ["C", 0.3314, 0.5003, 0.5649], ["C", 0.5003, 0.8299, 0.5643], ["C", 0.5035, 0.3348, 0.5653], ["C", 0.6687, 0.6635, 0.5668], ["C", 0.8362, 0.0001, 0.5634], ["C", 0.6706, 0.1701, 0.5643], ["C", 0.8296, 0.4979, 0.5647], ["C", 0.0078, 0.841, 0.5653], ["C", 0.0005, 0.3366, 0.563], ["Si", 0.1659, 0.6665, 0.5246], ["Si", 0.3357, 0.0013, 0.525], ["Si", 0.1668, 0.1669, 0.5248], ["Si", 0.333, 0.4999, 0.5249], ["Si", 0.4997, 0.8328, 0.5246], ["Si", 0.5012, 0.3338, 0.5252], ["Si", 0.6668, 0.6655, 0.5255], ["Si", 0.8341, 0.9998, 0.5242], ["Si", 0.6667, 0.1676, 0.5246], ["Si", 0.8317, 0.4989, 0.5249], ["Si", 0.0015, 0.8352, 0.5251], ["Si", 0.0002, 0.3341, 0.5239], ["C", 0.1667, 0.5, 0.5114], ["C", 0.3333, 0.8333, 0.5114], ["C", 0.1667, 1.0, 0.5114], ["C", 0.3333, 0.3333, 0.5114], ["C", 0.5, 0.6667, 0.5114], ["C", 0.5, 0.1667, 0.5114], ["C", 0.6667, 0.5, 0.5114], ["C", 0.8333, 0.8333, 0.5114], ["C", 0.6667, 1.0, 0.5114], ["C", 0.8333, 0.3333, 0.5114], ["C", 0.0, 0.6667, 0.5114], ["C", 0.0, 0.1667, 0.5114], ["Si", 0.1667, 0.5, 0.4715], ["Si", 0.3333, 0.8333, 0.4715], ["Si", 0.1667, 1.0, 0.4715], ["Si", 0.3333, 0.3333, 0.4715], ["Si", 0.5, 0.6667, 0.4715], ["Si", 0.5, 0.1667, 0.4715], ["Si", 0.6667, 0.5, 0.4715], ["Si", 0.8333, 0.8333, 0.4715], ["Si", 0.6667, 1.0, 0.4715], ["Si", 0.8333, 0.3333, 0.4715], ["Si", 0.0, 0.6667, 0.4715], ["Si", 0.0, 0.1667, 0.4715], ["C", 0.1667, 0.6667, 0.4582], ["C", 0.3333, 0.0, 0.4582], ["C", 0.1667, 0.1667, 0.4582], ["C", 0.3333, 0.5, 0.4582], ["C", 0.5, 0.8333, 0.4582], ["C", 0.5, 0.3333, 0.4582], ["C", 0.6667, 0.6667, 0.4582], ["C", 0.8333, 0.0, 0.4582], ["C", 0.6667, 0.1667, 0.4582], ["C", 0.8333, 0.5, 0.4582], ["C", 0.0, 0.8333, 0.4582], ["C", 0.0, 0.3333, 0.4582], ["Si", 0.1667, 0.6667, 0.4184], ["Si", 0.3333, 0.0, 0.4184], ["Si", 0.1667, 0.1667, 0.4184], ["Si", 0.3333, 0.5, 0.4184], ["Si", 0.5, 0.8333, 0.4184], ["Si", 0.5, 0.3333, 0.4184], ["Si", 0.6667, 0.6667, 0.4184], ["Si", 0.8333, 0.0, 0.4184], ["Si", 0.6667, 0.1667, 0.4184], ["Si", 0.8333, 0.5, 0.4184], ["Si", 0.0, 0.8333, 0.4184], ["Si", 0.0, 0.3333, 0.4184], ["C", 1.0, 0.5, 0.4053], ["C", 0.1667, 0.8333, 0.4053], ["C", 0.0, 0.0, 0.4053], ["C", 0.1667, 0.3333, 0.4053], ["C", 0.3333, 0.6667, 0.4053], ["C", 0.3333, 0.1667, 0.4053], ["C", 0.5, 0.5, 0.4053], ["C", 0.6667, 0.8333, 0.4053], ["C", 0.5, 1.0, 0.4053], ["C", 0.6667, 0.3333, 0.4053], ["C", 0.8333, 0.6667, 0.4053], ["C", 0.8333, 0.1667, 0.4053], ["Si", 1.0, 0.5, 0.3654], ["Si", 0.1667, 0.8333, 0.3654], ["Si", 0.0, 0.0, 0.3654], ["Si", 0.1667, 0.3333, 0.3654], ["Si", 0.3333, 0.6667, 0.3654], ["Si", 0.3333, 0.1667, 0.3654], ["Si", 0.5, 0.5, 0.3654], ["Si", 0.6667, 0.8333, 0.3654], ["Si", 0.5, 1.0, 0.3654], ["Si", 0.6667, 0.3333, 0.3654], ["Si", 0.8333, 0.6667, 0.3654], ["Si", 0.8333, 0.1667, 0.3654], ["C", 0.1667, 0.6667, 0.3521], ["C", 0.3333, 0.0, 0.3521], ["C", 0.1667, 0.1667, 0.3521], ["C", 0.3333, 0.5, 0.3521], ["C", 0.5, 0.8333, 0.3521], ["C", 0.5, 0.3333, 0.3521], ["C", 0.6667, 0.6667, 0.3521], ["C", 0.8333, 0.0, 0.3521], ["C", 0.6667, 0.1667, 0.3521], ["C", 0.8333, 0.5, 0.3521], ["C", 0.0, 0.8333, 0.3521], ["C", 0.0, 0.3333, 0.3521], ["H", 0.1667, 0.6667, 0.3295], ["H", 0.3333, 0.0, 0.3295], ["H", 0.1667, 0.1667, 0.3295], ["H", 0.3333, 0.5, 0.3295], ["H", 0.5, 0.8333, 0.3295], ["H", 0.5, 0.3333, 0.3295], ["H", 0.6667, 0.6667, 0.3295], ["H", 0.8333, 0.0, 0.3295], ["H", 0.6667, 0.1667, 0.3295], ["H", 0.8333, 0.5, 0.3295], ["H", 0.0, 0.8333, 0.3295], ["H", 0.0, 0.3333, 0.3295], ["Si", 0.997, 0.5016, 0.0014], ["Si", 0.1716, 0.8356, 0.9996], ["Si", 0.0024, 0.0003, 0.0011], ["Si", 0.1595, 0.3326, 0.9945], ["Si", 0.3312, 0.6687, 0.9989], ["Si", 0.3349, 0.1749, 0.9995], ["Si", 0.5055, 0.5056, 0.9997], ["Si", 0.6679, 0.8389, 0.001], ["Si", 0.5007, 0.005, 0.0027], ["Si", 0.6666, 0.334, 0.0019], ["Si", 0.833, 0.6707, 0.0006], ["Si", 0.832, 0.1699, 0.0013], ["C", 0.1668, 0.668, 0.0135], ["C", 0.3328, 0.0051, 0.0132], ["C", 0.1663, 0.1709, 0.0119], ["C", 0.3319, 0.4998, 0.0102], ["C", 0.4987, 0.8346, 0.0131], ["C", 0.5015, 0.3375, 0.0135], ["C", 0.6678, 0.6724, 0.014], ["C", 0.8357, 0.0037, 0.0135], ["C", 0.6675, 0.1697, 0.0155], ["C", 0.8308, 0.5029, 0.0139], ["C", 0.0033, 0.8338, 0.0131], ["C", 0.9999, 0.3352, 0.0128], ["Si", 0.1669, 0.6669, 0.0531], ["Si", 0.3327, 0.0011, 0.0531], ["Si", 0.1667, 0.1683, 0.0523], ["Si", 0.3322, 0.4992, 0.0517], ["Si", 0.4995, 0.8328, 0.0531], ["Si", 0.5, 0.3339, 0.0532], ["Si", 0.6667, 0.6676, 0.0534], ["Si", 0.8339, 0.0008, 0.0533], ["Si", 0.6671, 0.1674, 0.0542], ["Si", 0.8328, 0.5005, 0.0535], ["Si", 0.0009, 0.8332, 0.053], ["Si", 0.0008, 0.3336, 0.0527], ["C", 0.1667, 0.5, 0.0662], ["C", 0.3333, 0.8333, 0.0662], ["C", 0.1667, 1.0, 0.0662], ["C", 0.3333, 0.3333, 0.0662], ["C", 0.5, 0.6667, 0.0662], ["C", 0.5, 0.1667, 0.0662], ["C", 0.6667, 0.5, 0.0662], ["C", 0.8333, 0.8333, 0.0662], ["C", 0.6667, 1.0, 0.0662], ["C", 0.8333, 0.3333, 0.0662], ["C", 0.0, 0.6667, 0.0662], ["C", 0.0, 0.1667, 0.0662], ["Si", 0.1667, 0.5, 0.1061], ["Si", 0.3333, 0.8333, 0.1061], ["Si", 0.1667, 1.0, 0.1061], ["Si", 0.3333, 0.3333, 0.1061], ["Si", 0.5, 0.6667, 0.1061], ["Si", 0.5, 0.1667, 0.1061], ["Si", 0.6667, 0.5, 0.1061], ["Si", 0.8333, 0.8333, 0.1061], ["Si", 0.6667, 1.0, 0.1061], ["Si", 0.8333, 0.3333, 0.1061], ["Si", 0.0, 0.6667, 0.1061], ["Si", 0.0, 0.1667, 0.1061], ["C", 0.1667, 0.6667, 0.1194], ["C", 0.3333, 0.0, 0.1194], ["C", 0.1667, 0.1667, 0.1194], ["C", 0.3333, 0.5, 0.1194], ["C", 0.5, 0.8333, 0.1194], ["C", 0.5, 0.3333, 0.1194], ["C", 0.6667, 0.6667, 0.1194], ["C", 0.8333, 0.0, 0.1194], ["C", 0.6667, 0.1667, 0.1194], ["C", 0.8333, 0.5, 0.1194], ["C", 0.0, 0.8333, 0.1194], ["C", 0.0, 0.3333, 0.1194], ["Si", 0.1667, 0.6667, 0.1592], ["Si", 0.3333, 0.0, 0.1592], ["Si", 0.1667, 0.1667, 0.1592], ["Si", 0.3333, 0.5, 0.1592], ["Si", 0.5, 0.8333, 0.1592], ["Si", 0.5, 0.3333, 0.1592], ["Si", 0.6667, 0.6667, 0.1592], ["Si", 0.8333, 0.0, 0.1592], ["Si", 0.6667, 0.1667, 0.1592], ["Si", 0.8333, 0.5, 0.1592], ["Si", 0.0, 0.8333, 0.1592], ["Si", 0.0, 0.3333, 0.1592], ["C", 1.0, 0.5, 0.1724], ["C", 0.1667, 0.8333, 0.1724], ["C", 0.0, 0.0, 0.1724], ["C", 0.1667, 0.3333, 0.1724], ["C", 0.3333, 0.6667, 0.1724], ["C", 0.3333, 0.1667, 0.1724], ["C", 0.5, 0.5, 0.1724], ["C", 0.6667, 0.8333, 0.1724], ["C", 0.5, 1.0, 0.1724], ["C", 0.6667, 0.3333, 0.1724], ["C", 0.8333, 0.6667, 0.1724], ["C", 0.8333, 0.1667, 0.1724], ["Si", 1.0, 0.5, 0.2123], ["Si", 0.1667, 0.8333, 0.2123], ["Si", 0.0, 0.0, 0.2123], ["Si", 0.1667, 0.3333, 0.2123], ["Si", 0.3333, 0.6667, 0.2123], ["Si", 0.3333, 0.1667, 0.2123], ["Si", 0.5, 0.5, 0.2123], ["Si", 0.6667, 0.8333, 0.2123], ["Si", 0.5, 1.0, 0.2123], ["Si", 0.6667, 0.3333, 0.2123], ["Si", 0.8333, 0.6667, 0.2123], ["Si", 0.8333, 0.1667, 0.2123], ["C", 0.1667, 0.6667, 0.2256], ["C", 0.3333, 0.0, 0.2256], ["C", 0.1667, 0.1667, 0.2256], ["C", 0.3333, 0.5, 0.2256], ["C", 0.5, 0.8333, 0.2256], ["C", 0.5, 0.3333, 0.2256], ["C", 0.6667, 0.6667, 0.2256], ["C", 0.8333, 0.0, 0.2256], ["C", 0.6667, 0.1667, 0.2256], ["C", 0.8333, 0.5, 0.2256], ["C", 0.0, 0.8333, 0.2256], ["C", 0.0, 0.3333, 0.2256], ["H", 0.1667, 0.6667, 0.2481], ["H", 0.3333, 0.0, 0.2481], ["H", 0.1667, 0.1667, 0.2481], ["H", 0.3333, 0.5, 0.2481], ["H", 0.5, 0.8333, 0.2481], ["H", 0.5, 0.3333, 0.2481], ["H", 0.6667, 0.6667, 0.2481], ["H", 0.8333, 0.0, 0.2481], ["H", 0.6667, 0.1667, 0.2481], ["H", 0.8333, 0.5, 0.2481], ["H", 0.0, 0.8333, 0.2481], ["H", 0.0, 0.3333, 0.2481], ["O", 0.6251, 0.1345, 0.9218], ["O", 0.372, 0.8248, 0.6563], ["O", 0.8443, 0.5572, 0.8262], ["Si", 0.6049, 0.2719, 0.6494], ["Nb", 0.8164, 0.6256, 0.791], ["Si", 0.3621, 0.2273, 0.9319], ["O", 0.3561, 0.1685, 0.7335], ["O", 0.944, 0.7789, 0.7175], ["Si", 0.7684, 0.7061, 0.7173], ["O", 0.9709, 0.4879, 0.6112], ["O", 0.4918, 0.0405, 0.7505], ["O", 0.4289, 0.8418, 0.7885], ["Nb", 0.0072, 0.2173, 0.7036], ["Nb", 0.5091, 0.5396, 0.7658], ["O", 0.0836, 0.0198, 0.8467], ["O", 0.324, 0.6834, 0.9645], ["O", 0.2168, 0.8524, 0.611], ["Si", 0.5334, 0.1511, 0.85], ["O", 0.9705, 0.6332, 0.7664], ["O", 0.3453, 0.2001, 0.9656], ["O", 0.9669, 0.463, 0.8603], ["O", 0.8985, 0.052, 0.9211], ["O", 0.6631, 0.3151, 0.6159], ["O", 0.6842, 0.8571, 0.966], ["Si", 0.5592, 0.9572, 0.7679], ["O", 0.0395, 0.098, 0.6814], ["O", 0.1235, 0.6452, 0.925], ["Nb", 0.0852, 0.2872, 0.913], ["Nb", 0.0264, 0.1803, 0.6416], ["Nb", 0.0564, 0.6987, 0.7319], ["O", 0.8397, 0.1585, 0.6094], ["O", 0.0078, 0.031, 0.6136], ["O", 0.5736, 0.9426, 0.6923], ["O", 0.4559, 0.4666, 0.6131], ["O", 0.136, 0.3233, 0.9608], ["O", 0.8041, 0.166, 0.9668], ["Si", 0.3433, 0.6694, 0.7954], ["Si", 0.255, 0.7535, 0.6319], ["Si", 0.3767, 0.3194, 0.633], ["O", 0.8396, 0.5641, 0.6572], ["O", 0.982, 0.5038, 0.9678], ["O", 0.9915, 0.9776, 0.9666], ["Si", 0.8259, 0.4112, 0.8401], ["O", 0.4178, 0.5816, 0.7341], ["Nb", 0.8352, 0.8918, 0.9411], ["O", 0.2056, 0.4655, 0.8938], ["O", 0.8809, 0.1011, 0.8288], ["O", 0.3532, 0.9766, 0.699], ["O", 0.8246, 0.6761, 0.9661], ["O", 0.4803, 0.6368, 0.7947], ["O", 0.1883, 0.2588, 0.8304], ["O", 0.7118, 0.3207, 0.6772], ["O", 0.1408, 0.3934, 0.7242], ["O", 0.5177, 0.1005, 0.6547], ["O", 0.232, 0.2392, 0.9177], ["O", 0.6056, 0.0779, 0.8307], ["O", 0.73, 0.8206, 0.7041], ["Si", 0.2518, 0.5516, 0.7365], ["O", 0.3868, 0.8644, 0.9221], ["O", 0.3407, 0.182, 0.6119], ["O", 0.7293, 0.7132, 0.9183], ["O", 0.8886, 0.6809, 0.6115], ["O", 0.8368, 0.3123, 0.815], ["O", 0.6075, 0.8794, 0.7446], ["O", 0.0607, 0.1274, 0.7421], ["Si", 0.3555, 0.0154, 0.7315], ["O", 0.6672, 0.3157, 0.9666], ["Si", 0.761, 0.1366, 0.8148], ["Si", 0.9498, 0.5998, 0.6319], ["O", 0.1266, 0.3215, 0.6109], ["O", 0.844, 0.7917, 0.8003], ["O", 0.1998, 0.8981, 0.7449], ["O", 0.709, 0.0663, 0.784], ["Si", 0.4595, 0.0271, 0.9097], ["Si", 0.0298, 0.1428, 0.8459], ["O", 0.7996, 0.0354, 0.653], ["O", 0.1029, 0.6696, 0.6487], ["O", 0.6861, 0.8508, 0.6112], ["O", 0.6987, 0.5502, 0.7016], ["Si", 0.9728, 0.505, 0.9341], ["O", 0.9999, 0.3047, 0.6694], ["O", 0.6685, 0.3163, 0.8559], ["O", 0.2121, 0.0752, 0.7954], ["O", 0.8174, 0.1033, 0.7172], ["O", 0.2314, 0.5734, 0.7707], ["O", 0.2166, 0.6697, 0.7223], ["O", 0.5169, 0.0277, 0.9687], ["O", 0.8319, 0.513, 0.9236], ["Si", 0.2596, 0.7611, 0.9438], ["O", 0.3522, 0.084, 0.919], ["O", 0.3309, 0.3581, 0.7695], ["O", 0.539, 0.5174, 0.9659], ["O", 0.3115, 0.6664, 0.6121], ["O", 0.5022, 0.3399, 0.6547], ["Nb", 0.174, 0.5699, 0.8624], ["O", 0.2654, 0.6144, 0.8255], ["Si", 0.7968, 0.4878, 0.6876], ["Si", 0.232, 0.1272, 0.8281], ["Nb", 0.6775, 0.5371, 0.9368], ["O", 0.3907, 0.1576, 0.8385], ["O", 0.9551, 0.3559, 0.9221], ["Si", 0.7109, 0.0038, 0.6244], ["O", 0.479, 0.0429, 0.8764], ["O", 0.6146, 0.4715, 0.7874], ["O", 0.9283, 0.5263, 0.7094], ["O", 0.2352, 0.2739, 0.6514], ["O", 0.194, 0.8368, 0.9652], ["O", 0.221, 0.7396, 0.8727], ["O", 0.5163, 0.3675, 0.9218], ["Nb", 0.2221, 0.1636, 0.7598], ["Si", 0.6603, 0.164, 0.9547], ["O", 0.7082, 0.6622, 0.7499], ["Si", 0.4569, 0.965, 0.6756], ["Si", 0.6842, 0.9371, 0.7139], ["O", 0.0182, 0.2015, 0.8767], ["O", 0.5615, 0.9985, 0.6116]]}, "structure_after_r2scan": {"lattice_angstrom": [[9.228, 5.328, 0.0], [-9.228, 5.328, 0.0], [0.0, 0.0, 47.441]], "sites_fractional": [["Si", 0.9941, 0.4959, 0.5767], ["Si", 0.1764, 0.837, 0.5769], ["Si", 0.0024, 0.0031, 0.5785], ["Si", 0.161, 0.3308, 0.5771], ["Si", 0.3283, 0.6625, 0.5772], ["Si", 0.335, 0.1669, 0.5774], ["Si", 0.493, 0.4923, 0.579], ["Si", 0.6686, 0.83, 0.5766], ["Si", 0.5121, 0.9981, 0.5781], ["Si", 0.6651, 0.3273, 0.5797], ["Si", 0.8426, 0.6679, 0.5779], ["Si", 0.8374, 0.1667, 0.5748], ["C", 0.1632, 0.6641, 0.5639], ["C", 0.3428, 0.0032, 0.5651], ["C", 0.1681, 0.1669, 0.5644], ["C", 0.3311, 0.4979, 0.5649], ["C", 0.4988, 0.8275, 0.5642], ["C", 0.5023, 0.3323, 0.565], ["C", 0.6675, 0.6612, 0.5667], ["C", 0.8351, 0.9978, 0.5632], ["C", 0.6697, 0.1673, 0.5641], ["C", 0.8285, 0.4958, 0.5645], ["C", 0.0064, 0.8378, 0.5651], ["C", 0.9996, 0.3345, 0.5631], ["Si", 0.1656, 0.666, 0.5244], ["Si", 0.3357, 0.001, 0.5249], ["Si", 0.1666, 0.1665, 0.5247], ["Si", 0.3328, 0.4995, 0.5249], ["Si", 0.4994, 0.8323, 0.5246], ["Si", 0.501, 0.3334, 0.5251], ["Si", 0.6665, 0.6649, 0.5254], ["Si", 0.834, 0.9995, 0.5242], ["Si", 0.6667, 0.1672, 0.5245], ["Si", 0.8314, 0.4985, 0.5248], ["Si", 0.0014, 0.8348, 0.525], ["Si", 0.9999, 0.3339, 0.5239], ["C", 0.1667, 0.5, 0.5114], ["C", 0.3333, 0.8333, 0.5114], ["C", 0.1667, 1.0, 0.5114], ["C", 0.3333, 0.3333, 0.5114], ["C", 0.5, 0.6667, 0.5114], ["C", 0.5, 0.1667, 0.5114], ["C", 0.6667, 0.5, 0.5114], ["C", 0.8333, 0.8333, 0.5114], ["C", 0.6667, 1.0, 0.5114], ["C", 0.8333, 0.3333, 0.5114], ["C", 0.0, 0.6667, 0.5114], ["C", 0.0, 0.1667, 0.5114], ["Si", 0.1667, 0.5, 0.4715], ["Si", 0.3333, 0.8333, 0.4715], ["Si", 0.1667, 1.0, 0.4715], ["Si", 0.3333, 0.3333, 0.4715], ["Si", 0.5, 0.6667, 0.4715], ["Si", 0.5, 0.1667, 0.4715], ["Si", 0.6667, 0.5, 0.4715], ["Si", 0.8333, 0.8333, 0.4715], ["Si", 0.6667, 1.0, 0.4715], ["Si", 0.8333, 0.3333, 0.4715], ["Si", 0.0, 0.6667, 0.4715], ["Si", 0.0, 0.1667, 0.4715], ["C", 0.1667, 0.6667, 0.4582], ["C", 0.3333, 0.0, 0.4582], ["C", 0.1667, 0.1667, 0.4582], ["C", 0.3333, 0.5, 0.4582], ["C", 0.5, 0.8333, 0.4582], ["C", 0.5, 0.3333, 0.4582], ["C", 0.6667, 0.6667, 0.4582], ["C", 0.8333, 0.0, 0.4582], ["C", 0.6667, 0.1667, 0.4582], ["C", 0.8333, 0.5, 0.4582], ["C", 0.0, 0.8333, 0.4582], ["C", 0.0, 0.3333, 0.4582], ["Si", 0.1667, 0.6667, 0.4184], ["Si", 0.3333, 0.0, 0.4184], ["Si", 0.1667, 0.1667, 0.4184], ["Si", 0.3333, 0.5, 0.4184], ["Si", 0.5, 0.8333, 0.4184], ["Si", 0.5, 0.3333, 0.4184], ["Si", 0.6667, 0.6667, 0.4184], ["Si", 0.8333, 0.0, 0.4184], ["Si", 0.6667, 0.1667, 0.4184], ["Si", 0.8333, 0.5, 0.4184], ["Si", 0.0, 0.8333, 0.4184], ["Si", 0.0, 0.3333, 0.4184], ["C", 1.0, 0.5, 0.4053], ["C", 0.1667, 0.8333, 0.4053], ["C", 0.0, 0.0, 0.4053], ["C", 0.1667, 0.3333, 0.4053], ["C", 0.3333, 0.6667, 0.4053], ["C", 0.3333, 0.1667, 0.4053], ["C", 0.5, 0.5, 0.4053], ["C", 0.6667, 0.8333, 0.4053], ["C", 0.5, 1.0, 0.4053], ["C", 0.6667, 0.3333, 0.4053], ["C", 0.8333, 0.6667, 0.4053], ["C", 0.8333, 0.1667, 0.4053], ["Si", 1.0, 0.5, 0.3654], ["Si", 0.1667, 0.8333, 0.3654], ["Si", 0.0, 0.0, 0.3654], ["Si", 0.1667, 0.3333, 0.3654], ["Si", 0.3333, 0.6667, 0.3654], ["Si", 0.3333, 0.1667, 0.3654], ["Si", 0.5, 0.5, 0.3654], ["Si", 0.6667, 0.8333, 0.3654], ["Si", 0.5, 1.0, 0.3654], ["Si", 0.6667, 0.3333, 0.3654], ["Si", 0.8333, 0.6667, 0.3654], ["Si", 0.8333, 0.1667, 0.3654], ["C", 0.1667, 0.6667, 0.3521], ["C", 0.3333, 0.0, 0.3521], ["C", 0.1667, 0.1667, 0.3521], ["C", 0.3333, 0.5, 0.3521], ["C", 0.5, 0.8333, 0.3521], ["C", 0.5, 0.3333, 0.3521], ["C", 0.6667, 0.6667, 0.3521], ["C", 0.8333, 0.0, 0.3521], ["C", 0.6667, 0.1667, 0.3521], ["C", 0.8333, 0.5, 0.3521], ["C", 0.0, 0.8333, 0.3521], ["C", 0.0, 0.3333, 0.3521], ["H", 0.1667, 0.6667, 0.3295], ["H", 0.3333, 0.0, 0.3295], ["H", 0.1667, 0.1667, 0.3295], ["H", 0.3333, 0.5, 0.3295], ["H", 0.5, 0.8333, 0.3295], ["H", 0.5, 0.3333, 0.3295], ["H", 0.6667, 0.6667, 0.3295], ["H", 0.8333, 0.0, 0.3295], ["H", 0.6667, 0.1667, 0.3295], ["H", 0.8333, 0.5, 0.3295], ["H", 0.0, 0.8333, 0.3295], ["H", 0.0, 0.3333, 0.3295], ["Si", 0.9953, 0.4996, 0.0015], ["Si", 0.1697, 0.8333, 0.9996], ["Si", 0.0006, 0.9978, 0.0008], ["Si", 0.1572, 0.3297, 0.9947], ["Si", 0.3298, 0.6666, 0.9991], ["Si", 0.3332, 0.1722, 0.9995], ["Si", 0.5036, 0.5032, 0.9998], ["Si", 0.6663, 0.8368, 0.0012], ["Si", 0.4987, 0.0028, 0.0026], ["Si", 0.6646, 0.3317, 0.0018], ["Si", 0.8315, 0.669, 0.0005], ["Si", 0.8299, 0.1678, 0.0012], ["C", 0.1651, 0.6659, 0.0135], ["C", 0.3313, 0.0031, 0.0131], ["C", 0.1649, 0.1686, 0.0118], ["C", 0.3304, 0.4979, 0.0101], ["C", 0.4974, 0.833, 0.0131], ["C", 0.4997, 0.3351, 0.0135], ["C", 0.6664, 0.6705, 0.0139], ["C", 0.8345, 0.0023, 0.0134], ["C", 0.6657, 0.1676, 0.0154], ["C", 0.8292, 0.5011, 0.0137], ["C", 0.0019, 0.8319, 0.0131], ["C", 0.9981, 0.3334, 0.0127], ["Si", 0.1665, 0.6665, 0.0531], ["Si", 0.3324, 0.0007, 0.053], ["Si", 0.1663, 0.1676, 0.0523], ["Si", 0.3319, 0.4988, 0.0517], ["Si", 0.4993, 0.8326, 0.0531], ["Si", 0.4998, 0.3335, 0.0531], ["Si", 0.6665, 0.6673, 0.0533], ["Si", 0.8338, 0.0006, 0.0532], ["Si", 0.6668, 0.1672, 0.0541], ["Si", 0.8322, 0.5002, 0.0534], ["Si", 0.0007, 0.8327, 0.053], ["Si", 0.0004, 0.333, 0.0527], ["C", 0.1667, 0.5, 0.0662], ["C", 0.3333, 0.8333, 0.0662], ["C", 0.1667, 1.0, 0.0662], ["C", 0.3333, 0.3333, 0.0662], ["C", 0.5, 0.6667, 0.0662], ["C", 0.5, 0.1667, 0.0662], ["C", 0.6667, 0.5, 0.0662], ["C", 0.8333, 0.8333, 0.0662], ["C", 0.6667, 1.0, 0.0662], ["C", 0.8333, 0.3333, 0.0662], ["C", 0.0, 0.6667, 0.0662], ["C", 0.0, 0.1667, 0.0662], ["Si", 0.1667, 0.5, 0.1061], ["Si", 0.3333, 0.8333, 0.1061], ["Si", 0.1667, 1.0, 0.1061], ["Si", 0.3333, 0.3333, 0.1061], ["Si", 0.5, 0.6667, 0.1061], ["Si", 0.5, 0.1667, 0.1061], ["Si", 0.6667, 0.5, 0.1061], ["Si", 0.8333, 0.8333, 0.1061], ["Si", 0.6667, 1.0, 0.1061], ["Si", 0.8333, 0.3333, 0.1061], ["Si", 0.0, 0.6667, 0.1061], ["Si", 0.0, 0.1667, 0.1061], ["C", 0.1667, 0.6667, 0.1194], ["C", 0.3333, 0.0, 0.1194], ["C", 0.1667, 0.1667, 0.1194], ["C", 0.3333, 0.5, 0.1194], ["C", 0.5, 0.8333, 0.1194], ["C", 0.5, 0.3333, 0.1194], ["C", 0.6667, 0.6667, 0.1194], ["C", 0.8333, 0.0, 0.1194], ["C", 0.6667, 0.1667, 0.1194], ["C", 0.8333, 0.5, 0.1194], ["C", 0.0, 0.8333, 0.1194], ["C", 0.0, 0.3333, 0.1194], ["Si", 0.1667, 0.6667, 0.1592], ["Si", 0.3333, 0.0, 0.1592], ["Si", 0.1667, 0.1667, 0.1592], ["Si", 0.3333, 0.5, 0.1592], ["Si", 0.5, 0.8333, 0.1592], ["Si", 0.5, 0.3333, 0.1592], ["Si", 0.6667, 0.6667, 0.1592], ["Si", 0.8333, 0.0, 0.1592], ["Si", 0.6667, 0.1667, 0.1592], ["Si", 0.8333, 0.5, 0.1592], ["Si", 0.0, 0.8333, 0.1592], ["Si", 0.0, 0.3333, 0.1592], ["C", 1.0, 0.5, 0.1724], ["C", 0.1667, 0.8333, 0.1724], ["C", 0.0, 0.0, 0.1724], ["C", 0.1667, 0.3333, 0.1724], ["C", 0.3333, 0.6667, 0.1724], ["C", 0.3333, 0.1667, 0.1724], ["C", 0.5, 0.5, 0.1724], ["C", 0.6667, 0.8333, 0.1724], ["C", 0.5, 1.0, 0.1724], ["C", 0.6667, 0.3333, 0.1724], ["C", 0.8333, 0.6667, 0.1724], ["C", 0.8333, 0.1667, 0.1724], ["Si", 1.0, 0.5, 0.2123], ["Si", 0.1667, 0.8333, 0.2123], ["Si", 0.0, 0.0, 0.2123], ["Si", 0.1667, 0.3333, 0.2123], ["Si", 0.3333, 0.6667, 0.2123], ["Si", 0.3333, 0.1667, 0.2123], ["Si", 0.5, 0.5, 0.2123], ["Si", 0.6667, 0.8333, 0.2123], ["Si", 0.5, 1.0, 0.2123], ["Si", 0.6667, 0.3333, 0.2123], ["Si", 0.8333, 0.6667, 0.2123], ["Si", 0.8333, 0.1667, 0.2123], ["C", 0.1667, 0.6667, 0.2256], ["C", 0.3333, 0.0, 0.2256], ["C", 0.1667, 0.1667, 0.2256], ["C", 0.3333, 0.5, 0.2256], ["C", 0.5, 0.8333, 0.2256], ["C", 0.5, 0.3333, 0.2256], ["C", 0.6667, 0.6667, 0.2256], ["C", 0.8333, 0.0, 0.2256], ["C", 0.6667, 0.1667, 0.2256], ["C", 0.8333, 0.5, 0.2256], ["C", 0.0, 0.8333, 0.2256], ["C", 0.0, 0.3333, 0.2256], ["H", 0.1667, 0.6667, 0.2481], ["H", 0.3333, 0.0, 0.2481], ["H", 0.1667, 0.1667, 0.2481], ["H", 0.3333, 0.5, 0.2481], ["H", 0.5, 0.8333, 0.2481], ["H", 0.5, 0.3333, 0.2481], ["H", 0.6667, 0.6667, 0.2481], ["H", 0.8333, 0.0, 0.2481], ["H", 0.6667, 0.1667, 0.2481], ["H", 0.8333, 0.5, 0.2481], ["H", 0.0, 0.8333, 0.2481], ["H", 0.0, 0.3333, 0.2481], ["O", 0.6208, 0.1289, 0.9216], ["O", 0.3703, 0.8169, 0.6551], ["O", 0.8302, 0.5267, 0.8233], ["Si", 0.6024, 0.2622, 0.6482], ["Nb", 0.7943, 0.5963, 0.7892], ["Si", 0.3578, 0.221, 0.9318], ["O", 0.366, 0.157, 0.7348], ["O", 0.9238, 0.7571, 0.7197], ["Si", 0.7466, 0.674, 0.7182], ["O", 0.9691, 0.4864, 0.6111], ["O", 0.478, 0.0045, 0.7516], ["O", 0.411, 0.7957, 0.7877], ["Nb", 0.9953, 0.1915, 0.7024], ["Nb", 0.4756, 0.4817, 0.7666], ["O", 0.0557, 0.9875, 0.8483], ["O", 0.3219, 0.6789, 0.9647], ["O", 0.2144, 0.8464, 0.6107], ["Si", 0.5086, 0.1219, 0.8484], ["O", 0.9608, 0.6163, 0.7659], ["O", 0.3426, 0.1945, 0.9654], ["O", 0.9408, 0.422, 0.858], ["O", 0.8911, 0.0429, 0.9222], ["O", 0.6597, 0.3077, 0.6152], ["O", 0.6808, 0.8517, 0.9661], ["Si", 0.542, 0.9147, 0.768], ["O", 0.0371, 0.082, 0.6792], ["O", 0.1201, 0.6376, 0.9254], ["Nb", 0.0729, 0.2706, 0.9145], ["Nb", 0.0266, 0.1726, 0.6404], ["Nb", 0.0458, 0.6831, 0.7319], ["O", 0.839, 0.1537, 0.6096], ["O", 0.006, 0.0244, 0.6132], ["O", 0.5655, 0.9246, 0.692], ["O", 0.4569, 0.4621, 0.613], ["O", 0.1304, 0.3167, 0.9609], ["O", 0.8001, 0.1626, 0.9668], ["Si", 0.3233, 0.6252, 0.7963], ["Si", 0.2507, 0.7457, 0.6312], ["Si", 0.3771, 0.3154, 0.6328], ["O", 0.8398, 0.5667, 0.6574], ["O", 0.9776, 0.4982, 0.968], ["O", 0.9896, 0.9741, 0.9665], ["Si", 0.8034, 0.3775, 0.8373], ["O", 0.3948, 0.5423, 0.7359], ["Nb", 0.8301, 0.8801, 0.9417], ["O", 0.1914, 0.4464, 0.8938], ["O", 0.8528, 0.0691, 0.8317], ["O", 0.346, 0.956, 0.6991], ["O", 0.8221, 0.675, 0.9657], ["O", 0.4526, 0.5825, 0.7957], ["O", 0.16, 0.2224, 0.8299], ["O", 0.7205, 0.3139, 0.6741], ["O", 0.1174, 0.367, 0.7245], ["O", 0.5133, 0.0925, 0.6557], ["O", 0.224, 0.2283, 0.918], ["O", 0.5756, 0.0446, 0.8288], ["O", 0.7049, 0.7826, 0.7031], ["Si", 0.2314, 0.5197, 0.7383], ["O", 0.3808, 0.8569, 0.9221], ["O", 0.339, 0.1779, 0.6118], ["O", 0.7177, 0.7027, 0.9183], ["O", 0.8856, 0.6779, 0.6112], ["O", 0.8096, 0.2739, 0.8126], ["O", 0.5908, 0.8442, 0.7435], ["O", 0.0542, 0.0943, 0.7388], ["Si", 0.3555, 0.0008, 0.7313], ["O", 0.6631, 0.3119, 0.9663], ["Si", 0.7355, 0.0988, 0.815], ["Si", 0.9475, 0.5983, 0.6316], ["O", 0.1266, 0.3162, 0.6107], ["O", 0.8106, 0.7558, 0.7999], ["O", 0.1902, 0.8978, 0.7442], ["O", 0.6905, 0.0183, 0.785], ["Si", 0.4553, 0.0197, 0.9098], ["Si", 0.0064, 0.1137, 0.8476], ["O", 0.7932, 0.0274, 0.6531], ["O", 0.1002, 0.6655, 0.6486], ["O", 0.6835, 0.8475, 0.6108], ["O", 0.6882, 0.5218, 0.7016], ["Si", 0.9684, 0.4984, 0.9344], ["O", 0.9917, 0.2878, 0.6697], ["O", 0.6434, 0.2888, 0.8522], ["O", 0.1735, 0.0285, 0.796], ["O", 0.8077, 0.0691, 0.7171], ["O", 0.2056, 0.5278, 0.7725], ["O", 0.209, 0.6519, 0.7263], ["O", 0.5142, 0.0241, 0.9685], ["O", 0.8283, 0.5081, 0.924], ["Si", 0.2555, 0.7546, 0.9442], ["O", 0.3495, 0.0796, 0.9183], ["O", 0.3027, 0.3025, 0.7701], ["O", 0.5356, 0.5127, 0.966], ["O", 0.3062, 0.6583, 0.6116], ["O", 0.501, 0.331, 0.6545], ["Nb", 0.1468, 0.5362, 0.8623], ["O", 0.248, 0.5814, 0.8267], ["Si", 0.7958, 0.4769, 0.6861], ["Si", 0.1998, 0.0887, 0.8282], ["Nb", 0.672, 0.5308, 0.9369], ["O", 0.3602, 0.1198, 0.838], ["O", 0.9483, 0.3487, 0.9222], ["Si", 0.7079, 0.9991, 0.6242], ["O", 0.47, 0.0253, 0.8764], ["O", 0.5973, 0.4308, 0.787], ["O", 0.929, 0.5182, 0.7081], ["O", 0.2344, 0.2705, 0.6512], ["O", 0.1911, 0.8324, 0.9651], ["O", 0.1828, 0.7045, 0.8714], ["O", 0.5098, 0.3628, 0.9215], ["Nb", 0.1991, 0.1049, 0.7585], ["Si", 0.6568, 0.1604, 0.9545], ["O", 0.6814, 0.6203, 0.75], ["Si", 0.453, 0.9526, 0.6753], ["Si", 0.6702, 0.9065, 0.7133], ["O", 0.0059, 0.1822, 0.8777], ["O", 0.5605, 0.9971, 0.6115]]}, "definitions": "The barrier for holes is the channel's valence edge less the insulator's, and that for electrons is the insulator's conduction edge less the channel's. By our own rule, the glass's valence edge passes over one filled level for every 20 anions, which in oxides usually puts it 0.2 to 0.7 eV under the highest, and with nitrogen can put it further. Its conduction edge passes over up to as many empty levels that are spread over fewer than ten atoms.", "run_times": ["r²SCAN and HSE06 on the channel's crystal (8 atoms): 8 s on 16 vCPUs (Intel Xeon).", "melt, quench and vibrations of the glass with PET-MAD, 6 runs (107 atoms): 1,964 to 2,079 s each on 4 vCPUs (AMD EPYC).", "r²SCAN relaxation of the glass in the DFT code, 6 runs (107 atoms): 195 to 845 s each on 16 vCPUs (AMD EPYC).", "levels of the glass in the DFT code, once with HSE06 and twice with dielectric-dependent PBE0, 6 runs (107 atoms): 280 to 565 s each on 16 vCPUs (AMD EPYC, Intel Xeon).", "melt and quench of the insulator on the channel with PET-MAD, 10 runs (284 atoms): 806 to 1,575 s each on 16 vCPUs (AMD EPYC, Intel Xeon).", "r²SCAN relaxation of the stack in the DFT code, 10 runs (380 atoms): 199 to 353 s each on 16 vCPUs (AMD EPYC, Intel Xeon)."]}